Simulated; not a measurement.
{"property": "XPS core-level shifts at a defect", "host": "bixbyite Y₂O₃", "formula": "Y2O3", "space_group": "Ia-3", "defect": "Hf on a site of Y next to a vacancy of Y", "symbol": "Hf_Y–v_Y(-2)", "charge": -2, "series": ["Core-level shifts of Hf in bixbyite Y₂O₃", "Core-level shifts of the host's atoms around a guest on a site of Y next to a vacancy of Y in bixbyite Y₂O₃"], "method": "Every value is calculated by DFT, and not measured, in the plane-wave PAW program VASP 6.6.1. The cell has 160 sites, on a lattice from r²SCAN in our DFT code, with one mean-value k-point, a cutoff of 410 eV and the PAW files Hf_sv_GW, O and Y_sv. The start is the lowest state of this charge in an earlier search of many sites, shapes and spins, in r²SCAN and HSE06. Its relaxation is in the meta-GGA r²SCAN, as a closed shell. That state's bonds, charges and core levels are used to choose at most three atoms, within 5.5 Å of the defect. On that structure, r²SCAN, the screened hybrid HSE06 and the GGA PBEsol give each one's binding energy as the difference of two total energies (ΔSCF), without and with a whole core hole. Its electron leaves the cell, the valence electrons relax, and the atoms and the other core electrons are held. The hole has no spin, and there is no spin–orbit coupling. Such an energy holds a constant of the PAW file, so only its shift is given, from a reference in the same supercell. Our own code aligns each cell with the perfect one by its far atoms' core levels, and takes out the potential of a charged defect's images, as Kumagai and Oba's point charges (Phys. Rev. B 89, 195205) in the crystal's calculated static permittivity. Bader charges are from critic2, with the smooth valence density summed in the whole density's basins, so they can differ from all-electron ones. The warm-ups start from neutral atoms' density, which in a charged cell draws a harmless warning from VASP's mixer (BRMIX).", "definitions": "A positive shift is to a higher binding energy. It's that between two peaks of one sample, with one Fermi level, in the limit of few defects. A defect that moves the Fermi level also moves all the peaks together, which isn't counted. A charged defect's own potential is counted, with no screening by free carriers or by a nearby defect of the other sign. The initial-state part is from the Kohn–Sham core level in the ground state, and the screening part is the rest, which is negative where the electrons screen the hole better than at the reference. The final state is the one that an SCF with a closed shell reached, and there are no satellites, widths or intensities. Few atoms lie beside a dilute defect, so a shift doesn't show that its peak could be seen. A small v is a vacancy.", "lab_check": "This method missed its lab check, whose mark was a mean miss of 25%. On 36 shifts of a host's atom with one or two known bonds changed, r²SCAN's mean miss was 0.63 eV, or 56% of the measured shifts' mean size (59% in HSE06 and 52% in PBEsol). Of the 34 that were measured at 0.3 eV or more, it gave 33 the right sign and 1 almost no shift, but it gave the smaller shift of Si–H in silicon the wrong sign. All are lines of O, C, Si, Ge or As, so no metal's line was checked, and none was measured at a lone defect in a bulk crystal. They are of the same bond at a surface, at an interface or in a film, where its strain, screening and charge differ. Our shift was too large in 13 of the 14 where our defect was charged (mostly O–H), and too small in 15 of the 22 where it was neutral. On 6 shifts between two forms of a guest, mostly in heavily doped or implanted samples, r²SCAN's mean miss was 2.55 eV (89%), with every sign right. Most of that miss is from two shifts in SiO₂ between forms of opposite charge, which it made about 2.5 times too large.", "known_error": "In our tests in r²SCAN, a cell about twice as large moved 35 shifts at 16 charged defects by a mean 0.02 eV (1.5% of their mean size) and at most 0.08, and 12 shifts at 6 neutral ones by a mean 0.04 eV (6%) and at most 0.15, at a deep defect in silicon. A cutoff of 600 eV with harder PAW files for the light elements moved 20 shifts by a mean 0.01 eV (0.7%). Like atoms' core levels in the perfect cells differ by up to 0.04 eV, and mostly by under 0.01, so a shift of under 0.1 eV means little. Searching 61 defects again, with three times the random moves, found a lower state at 7 of their 183 stable charges (4%).", "notes": ["A list of an atom's neighbours stops at twelve or fourteen, and may skip mere contacts, so more atoms can lie within its range of lengths.", "In our tests on a few gas molecules, this PAW file for Hf, with its frozen core, made Hf 4f shifts from the HfO₂ molecule's line about 0.3 eV (19%) larger than all-electron ΔSCF's in PySCF."], "lines": [{"line": "Hf 4f", "atom": "Hf1", "which": "the defect's own Hf", "neighbours_in_r²SCAN": "6 O at 1.99 to 2.26 Å", "Bader_charge_in_r²SCAN_e": 2.58, "against": "the line of Hf_Y(+1) in the same crystal", "shift_eV": {"r²SCAN": -1.06, "HSE06": -1.1, "PBEsol": -1.03}, "agreement_between_methods": "The three methods agree on the sign. They span 0.07 eV, or 7% of their mean size.", "parts_in_r²SCAN_eV": {"initial_state": -1.07, "screening": 0.01}, "alignment_and_images_included_in_r²SCAN_eV": -0.78, "reference_sites_in_r²SCAN": [{"neighbours": "6 O at 2.09 to 2.19 Å", "Bader_charge_e": 2.6}]}, {"line": "O 1s", "atom": "O3", "which": "the O whose bonds the defect changes most, or one of several such, which is on or near a site of its own, 2.1 Å from the nearest part of the defect", "neighbours_in_r²SCAN": "1 Hf at 2.07 Å, 2 Y at 2.18 to 2.19 Å and 1 O at 2.69 Å", "Bader_charge_in_r²SCAN_e": -1.39, "against": "the line of O in the perfect crystal", "shift_eV": {"r²SCAN": -0.77, "HSE06": -0.79, "PBEsol": -0.76}, "agreement_between_methods": "The three methods agree on the sign. They span 0.03 eV, or 4% of their mean size.", "parts_in_r²SCAN_eV": {"initial_state": -0.78, "screening": 0.01}, "alignment_and_images_included_in_r²SCAN_eV": -0.52, "reference_sites_in_r²SCAN": [{"neighbours": "4 Y at 2.25 to 2.33 Å", "Bader_charge_e": -1.47}]}, {"line": "O 1s", "atom": "O11", "which": "of the O at and around the defect, the one with the largest initial-state shift, which is on or near a site of its own, 2.6 Å from the nearest part of the defect", "neighbours_in_r²SCAN": "3 Y at 2.13 to 2.24 Å", "Bader_charge_in_r²SCAN_e": -1.42, "against": "the line of O in the perfect crystal", "shift_eV": {"r²SCAN": -1.27, "HSE06": -1.32, "PBEsol": -1.23}, "agreement_between_methods": "The three methods agree on the sign. They span 0.09 eV, or 7% of their mean size.", "parts_in_r²SCAN_eV": {"initial_state": -1.25, "screening": -0.02}, "alignment_and_images_included_in_r²SCAN_eV": -0.49, "reference_sites_in_r²SCAN": [{"neighbours": "4 Y at 2.25 to 2.33 Å", "Bader_charge_e": -1.47}]}], "structure_in_r²SCAN": {"shape": "One Hf lies on a 6-fold site of Y, with 6 O at 1.99 to 2.26 Å. A 6-fold site of Y is empty, 3.50 Å from the Hf. The empty site of Y is of kind 1 of 2, which has 6 O at 2.28 Å in the perfect crystal. The site of Y that holds Hf is of kind 2 of 2, which has 6 O at 2.25 to 2.33 Å in the perfect crystal.", "largest_force_eV_per_Å": 0.03, "triplet_above_the_closed_shell_at_this_structure_and_k_point_eV": 4.81, "nearest_and_most_shifted_atoms": {"columns": "atom, x, y and z (Å from the defect's middle), Bader charge (e), and initial-state shift (eV; Hf 4f, O 1s and Y 3d) from its own site in the perfect crystal, or for one of the defect's own atoms from its reference", "rows": ["Hf1 1.152 -0.009 -1.319 +2.58 -1.07", "O2 0.700 1.446 -0.046 -1.37 -0.66", "O3 0.140 -1.490 -0.280 -1.39 -0.78", "O4 2.760 -0.897 -0.277 -1.44 -0.22", "O5 2.695 0.949 -2.464 -1.45 -0.20", "O6 0.424 -1.293 -2.945 -1.45 -0.29", "O7 -0.084 1.392 -2.597 -1.45 -0.34", "O8 0.363 -1.238 3.021 -1.42 -1.21", "O9 -2.672 1.263 -0.385 -1.42 -1.21", "O10 -2.878 -1.522 2.597 -1.42 -1.25", "O11 -2.426 1.741 2.864 -1.42 -1.25", "Y12 1.421 -2.226 1.341 +2.20 -0.56", "Y13 -1.119 2.596 -0.969 +2.20 -0.58", "Y14 -1.197 -2.592 3.612 +2.19 -0.80", "Y15 -3.765 2.297 1.289 +2.19 -0.81", "Y16 -1.131 -2.607 -1.655 +2.19 -0.40", "Y17 -3.442 0.054 3.934 +2.19 -0.80"]}, "references": {"Hf_Y(+1)": "One Hf lies on a 6-fold site of Y, with 6 O at 2.09 to 2.19 Å. The site of Y that holds Hf is of kind 2 of 2, which has 6 O at 2.25 to 2.33 Å in the perfect crystal."}, "primitive_cell_Å": ["5.3045 5.3045 5.3045", "5.3045 -5.3045 -5.3045", "-5.3045 5.3045 -5.3045"], "supercell_matrix": [[-1, 1, 0], [0, -1, 1], [1, 2, 1]], "nearest_image_Å": 15}, "run_times": ["r²SCAN relaxation in VASP, with core levels and a triplet's single point, 2 runs (159 to 160 atoms): 1,291 to 2,427 s each on 16 vCPUs (AMD EPYC, Intel Xeon).", "r²SCAN relaxation of the perfect cell in VASP, with core levels and Bader charges (160 atoms): 566 s on 16 vCPUs (AMD EPYC).", "r²SCAN single point in VASP, and its Bader charges in critic2, 3 runs (159 to 160 atoms): 365 to 779 s each on 16 vCPUs (AMD EPYC).", "r²SCAN single points without a core hole and with each, in VASP, from a semilocal warm-up, 3 runs (159 to 160 atoms): 897 to 3,000 s each on 16 vCPUs (AMD EPYC, Intel Xeon).", "HSE06 single point without a core hole, in VASP, from a semilocal warm-up, 3 runs (159 to 160 atoms): 2,930 to 3,844 s each on 16 vCPUs (AMD EPYC, Intel Xeon).", "HSE06 single point with a core hole, in VASP, from a semilocal warm-up, 5 runs (159 to 160 atoms): 2,499 to 4,084 s each on 16 vCPUs (AMD EPYC, Intel Xeon).", "PBEsol single points without a core hole and with each, in VASP, from a semilocal warm-up, 3 runs (159 to 160 atoms): 484 to 1,151 s each on 16 vCPUs (AMD EPYC).", "PBEsol single point without a core hole, in VASP, from a semilocal warm-up (160 atoms): 256 s on 16 vCPUs (AMD EPYC)."]}